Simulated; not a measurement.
{"formula": "Rb3CeSc2S6", "space_group": "C2/m", "property": "orbital make-up of the electronic states", "method": {"name": "r²SCAN+rVV10, with Löwdin's projections of the states", "program": "our DFT code", "known_error": "In our tests on 61 crystals, our DFT code and VASP agreed within 0.05 eV on a centre and 1 point on a share nine times in ten, but another choice of orbitals often changes a share by 10 to 60% of itself, and typically moves a centre by 0.1 eV, or by 0.3 for an early metal's d and 0.7 for a metal's p."}, "notes": ["Our DFT code projects the states on free atoms' orbitals, made orthogonal by Löwdin's method, and our own script averages over energy, so counts and shares are approximate.", "A shell's centre is the mean energy of the middle 80% of its filled states, over all its element's atoms, and its marks are the means around their 10% and 90% points. Its count includes its share of the bonds, so a formally empty shell has one too.", "Energies are from the valence-band top, and states are counted down to −12 eV, or −17 for Rb 4p, Ce 5d, Sc 3d and S 3p. A shell may have gaps between its marks, so its centre is a mean and needn't be a level. Weight in a distant band can pull a mark far out, and the centre too.", "The shares of the highest filled and the lowest empty state are means over any states that are degenerate with them. Those within 0.3 eV can differ, since a flatter band nearby can outweigh that state.", "The rest of the states lies in shells that aren't named, such as most elements' outer s, or in no orbital, as between the atoms. Most metals' empty p shells aren't projected on, so their neighbours' counts and shares take in part of that weight.", "The d shells of Ce and Sc are wide enough to take in part of the neighbours' states, so their weight in the filled states can be too high.", "These states are calculated without spin–orbit coupling, which would split Ce 4f and Rb 4p.", "The remaining notes are on the crystal's structure and ground state.", "r²SCAN leaves the 4f electron of trivalent Ce at the Fermi level, which can make an insulator a metal. A partly filled 4f shell has several states in r²SCAN, and a calculation can end in one that is up to 0.1 eV per atom above the lowest.", "Beside the open 4f shell of trivalent Ce, Eu or Yb, the gap in r²SCAN+rVV10 usually opens at the 4f levels, and was 4 to 8 times too narrow in our tests on five oxides.", "r²SCAN+rVV10 can choose the wrong magnetic order, or give one to a crystal that really has none."], "caution": "The crystal's structure or ground state is in some doubt; see the notes after the results.", "structure": {"cell": {"a": 6.879, "b": 11.914, "c": 7.916, "beta": 106.89}, "sites": [["Rb", "2a", 0, 0, 0], ["Rb", "4g", 0, 0.3378, 0], ["Ce", "2d", 0, 0.5, 0.5], ["Sc", "4h", 0, 0.167, 0.5], ["S", "4i", 0.207, 0, 0.6875], ["S", "8j", 0.241, 0.3222, 0.6892]], "relaxed_in": "r²SCAN+rVV10", "starting_structure": "a calculated one from the Alexandria database"}, "values": {"filled_shells": {"Rb 4p": {"electrons_per_atom": 6.0, "centre_eV": -12.26, "lower_mark_eV": -13.0, "upper_mark_eV": -11.9}, "Ce 5d": {"electrons_per_atom": 1.8, "centre_eV": null, "lower_mark_eV": null, "upper_mark_eV": -3.0}, "Ce 4f": {"electrons_per_atom": 1.2, "centre_eV": -0.34, "lower_mark_eV": -2.7, "upper_mark_eV": 0.0}, "Sc 3d": {"electrons_per_atom": 1.5, "centre_eV": null, "lower_mark_eV": null, "upper_mark_eV": -2.9}, "S 3p": {"electrons_per_atom": 4.9, "centre_eV": -3.41, "lower_mark_eV": -4.6, "upper_mark_eV": -2.4}}, "shares_within_0.3_eV_of_the_valence_band_top_percent": {"Ce 4f": 98, "Sc 3d": 1, "the rest": 1}, "shares_within_0.3_eV_of_the_conduction_band_bottom_percent": {"Sc 3d": 54, "Ce 5d": 18, "S 3p": 6, "Ce 4f": 4, "the rest": 17}, "shares_of_the_highest_filled_state_percent": {"Ce 4f": 100}, "shares_of_the_lowest_empty_state_percent": {"Sc 3d": 52, "Ce 5d": 23, "S 3p": 5, "the rest": 20}, "other_spins_edge_below_the_valence_band_top_eV": 1.94, "other_spins_edge_above_the_conduction_band_bottom_eV": 0.05, "top_and_bottom_have_opposite_spins": false}, "ground_state": {"method": "r²SCAN+rVV10", "program": "our DFT code", "energy_above_hull_meV_per_atom": 22, "magnetic_order": "ferromagnetic", "kind_of_order_is_decided_in_this_method": false}, "notes_on_the_results": {"notes": ["Part of Ce 5d lies far down, among the s bands, which pull its lower mark down to −13.3 eV, and can pull its centre too, which comes out at −5.03 eV, so neither is given as a value.", "Part of Sc 3d lies far down, among the s bands, which pull its lower mark down to −9.8 eV, and can pull its centre too, which comes out at −3.91 eV, so neither is given as a value.", "The highest energy at which Rb 4p holds most of the states is −11.65 eV, and the next band begins 6.50 eV above that.", "The remaining notes are on the crystal's structure and ground state.", "The magnetic order is undecided, since the lowest states are too close to rank with confidence."]}, "run_times": {"this_property": ["Our DFT code, r²SCAN+rVV10 single point with density of states (12 atoms, 100 k-points, 800-point k-mesh for the density of states, spin-polarised): 90 s on 16 vCPUs (Intel Xeon)."]}}